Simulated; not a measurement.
{"formula": "CrSeBr", "space_group": "P3m1", "property": "one free layer's structure and bands, and the energy to peel it off the crystal", "method": {"name": "r²SCAN+rVV10", "program": "dft", "known_error": "Layers with moments or a Hubbard U are all but untested against measurement, and in our tests of r²SCAN+rVV10 on others its exfoliation energies lay within the wide scatter of measurements for three crystals and 35% under the one measurement for a fourth, the gaps of 11 monolayers were on average a fifth narrower than tunnelling spectra give on a substrate (which itself narrows them), and the ionisation energies of three dichalcogenides were within 0.15 eV of the usual values on a substrate, so that with the narrow gaps their affinities came out 0.4 to 0.6 eV too large, while wide-gap BN's ionisation energy was 1.5 eV too small."}, "notes": ["A layer's two faces differ, and the crystal's layers all point one way, so the free layer's energy includes that of the field across it, which the crystal lacks.", "The layer is polar, so its ionisation energies and affinities are for its lower face and then its upper one, by the heights in its structure.", "The layer's values leave out spin–orbit coupling.", "The free layer keeps the order of spins that it has within the crystal, and no other was tried.", "The shortest contact between the crystal's layers is Se–Br.", "The layer was relaxed with about 14 Å of vacuum between its images, keeping its symmetry, and wasn't tested for distortions or unstable vibrations. Its cell is converged to about 0.3% by its stress, with any steps made between relaxations in fixed cells.", "The space group and the ground state are the bulk crystal's, as are the sizes of the errors in the later notes, though their warnings about the method hold for the layer too.", "The remaining notes are on the crystal's structure and ground state.", "Without a U, the gap in r²SCAN+rVV10 of a compound with moments on an open d shell can be several times too narrow.", "r²SCAN+rVV10 can choose the wrong magnetic order, or give one to a crystal that really has none."], "caution": "Some of these results are doubtful; see the notes after them.", "values": {"exfoliation_energy_meV_per_Å2": 17.1, "exfoliation_energy_meV_per_atom": 64, "layer_band_gap_eV": 1.9, "layer_gap_is_direct": false, "layer_least_direct_gap_within_one_spin_eV": 2.11, "layer_valence_top_at": "a point 0.3 of the way from Γ to K", "layer_conduction_bottom_at": "a point 0.8 of the way from Γ to K", "layer_ionisation_energy_eV": [5.89, 6.68], "layer_electron_affinity_eV": [3.99, 4.78], "layer_step_in_vacuum_level_eV": 0.79, "layer_magnetic_order": "ferromagnetic", "layer_net_moment_μB_per_formula_unit": 3.0, "layer_thickness_between_outermost_nuclei_Å": 2.94, "layer_strain_when_freed_percent": -0.2, "layer_spacing_in_the_crystal_Å": 6.16, "shortest_contact_between_layers_Å": 3.85}, "structure": {"free_layer": {"layer_group_in_its_standard_setting": "p3m1", "cell": {"a": 3.6, "b": 3.6, "gamma": 120.0}, "columns": ["element", "x", "y", "height_Å", "moment_within_its_sphere_μB"], "atoms": [["Cr", 0.0, 0.0, 0.131, 2.95], ["Se", 0.6667, 0.3333, 1.47, -0.18], ["Br", 0.3333, 0.6667, -1.47, -0.01]], "relaxed_in": "r²SCAN+rVV10"}, "bulk_crystal": {"cell": {"a": 3.606, "c": 6.159}, "sites": [["Cr", "1a", 0, 0, 0], ["Se", "1b", "1/3", "2/3", 0.2175], ["Br", "1c", "2/3", "1/3", 0.7431]], "relaxed_in": "r²SCAN+rVV10", "starting_structure": "a calculated one from the Alexandria database"}}, "ground_state": {"method": "r²SCAN+rVV10", "program": "dft", "energy_above_hull_meV_per_atom": 0, "magnetic_order": "ferromagnetic"}, "notes_on_the_results": {"notes": ["Where the edges lie is less sure than the gap, since other valleys may come close.", "The layer's gap in HSE06 isn't given, since that is set up only for a layer with a gap of its own whose two faces' vacuum levels differ by under 0.5 eV.", "The remaining notes are on the crystal's structure and ground state.", "The gap depends on the magnetic order: on the k-points of the final runs in r²SCAN+rVV10, an order with opposed spins at +0.9 meV per Cr has a gap about 0.3 eV wider than the given order's."]}, "run_times": {"this_property": ["r²SCAN+rVV10 single point, 6 runs (3 atoms, spin-polarised): from 7 s to 13 s (both of those: 245 k-points) on 4 vCPUs (Intel Xeon), summing to 59 s.", "r²SCAN+rVV10 relaxation in a fixed cell, 3 runs (3 atoms, 49 k-points, spin-polarised, cell with vacuum): from 12 s (5 steps) to 33 s (4 steps) on 4 vCPUs (Intel Xeon), summing to 58 s.", "r²SCAN+rVV10 single point with band energies, 3 runs (3 atoms, 49 k-points, spin-polarised, cell with vacuum): from 11 s (bands at 23 k-points) to 24 s (bands at 41 k-points) on 4 vCPUs (Intel Xeon), summing to 49 s.", "Together these used 11 vCPU-minutes."]}}